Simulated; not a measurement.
{"property": "how strain changes a hop's barrier", "host": "zinc-blende AlAs", "formula": "AlAs", "defect": "an interstitial Mn", "symbol": "Mn_i", "method": "Plane-wave PAW DFT, in a supercell of 256 sites with one k-point away from Γ, Gaussian smearing of 0.01 eV and no symmetry, at 0 K and without vibrations, dispersion or spin–orbit coupling. The starts are the lowest form and the highest saddle of the lowest path for long-range travel that a search with elastic bands had found in r²SCAN, without strain and with an older build. r²SCAN relaxed the atoms to 0.005 eV/Å without strain, and to 0.01 at each strain of the series. The saddle, to twice those forces, came from a minimum-mode search that tested its curvature and order once but not its ends, and was mostly followed by relaxations across that mode and our own Newton steps along it. HSE06 and PBEsol each moved the atoms again, without strain. Each method has its own lattice and elastic constants, and its cutoff's middle is 570 eV in r²SCAN, 390 eV in HSE06 and 390 eV in PBEsol. Each relaxed cell was searched for lower electronic states, with an open shell's net spin held. A strained one starts from the unstrained structure and magnetic order, so another form may come lower under strain. Dipoles come from the stress less the perfect supercell's, averaged over the defect's own symmetry. Charged formation energies have Kumagai and Oba's correction, with r²SCAN's static permittivity and its slope in the strain. Their dipoles take the band edge's own slope, in place of the program's estimated offset. A barrier is a plain difference of energies.", "known_error": "This kind missed its check against measurements. The main methods missed five measured migration volumes, all small, by 93% of their mean size on average. Only one was in a host with a gap, germanium, where r²SCAN has the right sign but over twice the size. No saddle's anisotropy was checked. A migration volume can depend on the supercell's size, mostly in oxides and Ge. In r²SCAN a larger supercell changed 13 of 77 migration volumes by over 10% and 0.5 Å³, with a median of 19% among those. Ten of them were among the 32 in oxides, and two among the five in Ge.", "definitions": "Strain and stress are positive in tension. The conventional cell's a lies along x and its b in the plane of x and y, and tensors are listed as xx, yy, zz, yz, xz and xy. The elastic dipole is minus the formation energy's slope in the strain, with the atoms' chemical potentials fixed. The relaxation volume is that energy's slope in the pressure, where 1 Å³ is 6.24 meV/GPa. It's the crystal's change of volume at a fixed number of sites. An atom's listed neighbours are only its nearest, and may leave out bonds that are over about a tenth longer. A charged defect's values depend on where its electrons go, and have the Fermi level tied to the valence band's top unless they name the conduction band. Where a strain splits either edge, dipoles and slopes take its mean. The barrier is the saddle's energy over the lowest form's, which needn't lie beside it, and leaves out the defect's formation. The migration dipole is the saddle's less the mean over the lowest form's orientations, and a positive migration volume means that pressure raises the barrier. Under biaxial strain the crystal is a film on the named plane with a free face, and under uniaxial stress a bar along the named direction with free sides, both by linear elasticity. Slopes are for the printed orientation under each equivalent plane or direction. The series takes at each sign the one that lowers the energy most, as if the defect could turn, and does so for the form and the saddle separately, so it gives the easiest copy of this hop, which needn't be enough for long-range travel. The barrier's slopes hold only while a strain splits the lowest form's orientations by less than kT.", "notes": ["This charge needn't be the stable one at a given Fermi level."], "host_crystal": {"space_group": "F-43m", "a_b_c_Å": {"r²SCAN": [5.679, 5.679, 5.679], "HSE06": [5.683, 5.683, 5.683], "PBEsol": [5.674, 5.674, 5.674]}, "volume_per_atom_Å3": {"r²SCAN": 22.89, "HSE06": 22.94, "PBEsol": 22.84}, "bulk_modulus_GPa": {"r²SCAN": 76, "HSE06": 76, "PBEsol": 72}, "elastic_constants_in_r²SCAN_GPa": {"C11": 116, "C12": 55, "C44": 58}, "band_gap_eV": {"r²SCAN": 1.81, "HSE06": 2.09, "PBEsol": 1.34}, "gap_under_pressure_meV_per_GPa": {"r²SCAN": -19.6, "HSE06": -21.4, "PBEsol": -23.3}}, "lowest_form": {"charge": 2, "net_spin_μB": 5, "structure_in_r²SCAN": {"point_group_within_0.04_Å": "-43m", "in_words": "One Mn lies between the sites, with 4 As at 2.50 Å and 6 Al at 2.95 Å. The largest moments, in μB, are 4.04 on Mn, 0.12 on As, 0.12 on As and 0.12 on As.", "nearest_atoms_Å": ["Mn 0.00 0.00 0.00", "As 1.45 -1.45 -1.45", "As 1.45 1.45 1.45", "As -1.45 1.45 -1.45", "As -1.45 -1.45 1.45", "Al 0.00 0.00 2.95", "Al -2.95 0.00 0.00", "Al 2.95 0.00 0.00", "Al 0.00 -2.95 0.00", "Al 0.00 2.95 0.00", "Al 0.00 0.00 -2.95"]}, "Bader_charges_and_volumes_in_r²SCAN": "Mn +0.87 e and 13.0 Å³; the perfect host's Al +2.11 e and 7.2 Å³; the perfect host's As -2.11 e and 38.6 Å³", "elastic_dipole_eV": {"r²SCAN": [6.1, 6.1, 6.1, 0.0, 0.0, 0.0], "HSE06": [6.6, 6.6, 6.6, 0.0, 0.0, 0.0], "PBEsol": [4.7, 4.7, 4.7, 0.0, 0.0, 0.0]}, "relaxation_volume_Å3": {"r²SCAN": 12.9, "HSE06": 14.0, "PBEsol": 10.5}, "relaxation_volume_with_the_Fermi_level_at_the_conduction_band_Å3": {"r²SCAN": 6.6, "HSE06": 7.1, "PBEsol": 3.0}}, "saddle": {"charge": 2, "net_spin_μB": 5, "structure_in_r²SCAN": {"point_group_within_0.04_Å": "3m", "in_words": "One Mn lies between the sites, with 3 As at 2.45 Å and 3 Al at 2.60 Å. The largest moments, in μB, are 4.05 on Mn, 0.13 on As, 0.13 on As and 0.13 on As.", "nearest_atoms_Å": ["Mn 0.00 0.00 0.00", "As -0.72 -2.23 0.72", "As 2.23 0.72 0.72", "As -0.72 0.72 -2.23", "Al 0.80 -0.80 2.34", "Al -2.34 -0.80 -0.80", "Al 0.80 2.34 -0.80"]}, "Bader_charges_and_volumes_in_r²SCAN": "Mn +0.68 e and 14.4 Å³", "elastic_dipole_eV": {"r²SCAN": [7.9, 7.9, 7.9, -0.9, 0.9, 0.9], "HSE06": [8.2, 8.2, 8.2, -1.1, 1.1, 1.1], "PBEsol": [6.6, 6.6, 6.6, -0.5, 0.5, 0.5]}, "relaxation_volume_Å3": {"r²SCAN": 16.7, "HSE06": 17.4, "PBEsol": 14.8}, "relaxation_volume_with_the_Fermi_level_at_the_conduction_band_Å3": {"r²SCAN": 10.4, "HSE06": 10.5, "PBEsol": 7.3}}, "hop": {"largest_moves_between_its_ends": "Mn by (-1.4, 1.4, 1.4) Å", "barrier_eV": {"r²SCAN": 0.91, "HSE06": 0.93, "PBEsol": 0.86}, "migration_dipole_eV": {"r²SCAN": [1.8, 1.8, 1.8, -0.9, 0.9, 0.9], "HSE06": [1.6, 1.6, 1.6, -1.1, 1.1, 1.1], "PBEsol": [1.9, 1.9, 1.9, -0.5, 0.5, 0.5]}, "migration_volume_Å3": {"r²SCAN": 3.8, "HSE06": 3.4, "PBEsol": 4.3}, "slopes_of_the_barrier": {"meV_per_%_of_biaxial_strain": {"(0 0 1), (0 1 0), (1 0 0)": {"r²SCAN": -19, "HSE06": -17, "PBEsol": -19}}, "meV_per_%_of_strain_under_uniaxial_stress": {"[1 1 0], [0 1 -1], [1 0 1]": {"r²SCAN": -18, "HSE06": -20, "PBEsol": -15}, "[1 -1 0], [1 0 -1], [0 1 1]": {"r²SCAN": -1, "HSE06": 3, "PBEsol": -4}}}, "classical_rates_with_an_assumed_prefactor_of_1e13_per_s": {"at_400_°C": {"log10_of_hops_per_s": {"r²SCAN": 6.2, "HSE06": 6.1, "PBEsol": 6.6}, "factor_at_1_GPa_of_pressure": {"r²SCAN": 0.66, "HSE06": 0.69, "PBEsol": 0.63}, "range_of_the_methods_in_decades": 0.5}}}, "agreement_of_the_methods": "Each of the defect's volumes and slopes has 3 methods. Of the 7 that aren't close to zero, they agree on every sign, and their range is a median 25% of the largest size.", "series_in_r²SCAN": {"hydrostatic_pressure": {"volume_change_%": [-1.5, 0.0, 1.5], "pressure_GPa": [1.17, 0.0, -1.1], "lowest_form": {"mean_distance_from_Mn_to_its_4_nearest_As_Å": [2.495, 2.504, 2.513]}, "saddle": {"mean_distance_from_Mn_to_its_3_nearest_As_Å": [2.436, 2.446, 2.456]}, "barrier_eV": [0.934, 0.907, 0.88]}, "biaxial_strain_on_(0 0 1)_unless_another_is_named": {"strain_%": [-2.0, -1.0, 0.0, 1.0, 2.0], "stress_GPa": [-2.55, -1.23, 0.0, 1.15, 2.24], "volume_change_per_unit_strain": 1.05, "lowest_form": {"mean_distance_from_Mn_to_its_4_nearest_As_Å": [2.492, 2.498, 2.504, 2.511, 2.517]}, "saddle": {"mean_distance_from_Mn_to_its_3_nearest_As_Å": [2.431, 2.44, 2.446, 2.452, 2.459]}, "barrier_eV": [0.938, 0.924, 0.907, 0.886, 0.863]}, "uniaxial_stress_along_[1 1 0]_unless_another_is_named": {"strain_%": [-1.0, 0.0, 1.0], "stress_GPa": [-1.2, 0.0, 1.15], "volume_change_per_unit_strain": 0.52, "lowest_form": {"mean_distance_from_Mn_to_its_4_nearest_As_Å": [2.501, 2.504, 2.507]}, "saddle": {"direction": ["[1 -1 0]", null, "[1 1 0]"], "mean_distance_from_Mn_to_its_3_nearest_As_Å": [2.445, 2.446, 2.451]}, "barrier_eV": [0.906, 0.907, 0.889]}}, "run_times": ["r²SCAN relaxation and search for lower states of the perfect supercell, in the DFT code (256 atoms): 209 s on 32 vCPUs (AMD EPYC).", "r²SCAN relaxation and search for lower states, in the DFT code (257 atoms): 593 s on 32 vCPUs (AMD EPYC 9755).", "r²SCAN relaxations and searches for lower states under strain of the perfect supercell, in the DFT code, 4 runs (256 atoms): 354 to 927 s each on 32 vCPUs (AMD EPYC).", "r²SCAN relaxations and searches for lower states under strain, in the DFT code (257 atoms): 5,039 s on 32 vCPUs (AMD EPYC 9755).", "r²SCAN saddle search and search for lower states, in the DFT code (257 atoms): 3,607 s on 32 vCPUs (AMD EPYC 9755).", "r²SCAN saddle searches and searches for lower states under strain, in the DFT code (257 atoms): 5,454 s on 32 vCPUs (AMD EPYC 9755).", "HSE06 relaxation and search for lower states of the perfect supercell, in the DFT code (256 atoms): 62 s on one H200.", "HSE06 relaxation and search for lower states, in the DFT code (257 atoms): 67 s on one H100.", "HSE06 saddle search and search for lower states, in the DFT code (257 atoms): 69 s on one H100.", "PBEsol relaxation and search for lower states of the perfect supercell, in the DFT code (256 atoms): 256 s on 16 vCPUs (AMD EPYC).", "PBEsol relaxation and search for lower states, in the DFT code (257 atoms): 583 s on 16 vCPUs (AMD EPYC 9755).", "PBEsol saddle search and search for lower states, in the DFT code (257 atoms): 1,018 s on 16 vCPUs (Intel Xeon 6975P-C)."]}